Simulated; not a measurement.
{"formula": "AgIn2SbTe2", "space_group": "Cmc2_1", "property": "point defect", "of": {"defect": "Sb on Te's site"}, "method": {"name": "HSE06 supercell at one k-point, with the atoms held where r²SCAN+rVV10 left them after a search in PBEsol, and corrected for its size", "program": "VASP 6.6.1, with our DFT code for the band gap and the permittivities, and pydefect 0.10.1 for the correction"}, "notes": ["Charges from +1 to −1 were calculated, in a supercell of 48 atoms whose images lie 10.9 Å apart. There, at one mean-value k-point, away from Γ, VASP relaxed eight defect structures with PBEsol, and then, with r²SCAN+rVV10, the best at each charge that the defect held. A relaxation stops, often at its first step in the second functional, once it is predicted to gain under 4 meV more in the first or 8 meV in the second, and that gain is counted. One that runs out of steps may have up to 50 meV left. The size correction (after Kumagai and Oba) uses a static permittivity of 13.1 to 16.0 by axis, from our DFT code's perturbation theory with r²SCAN. That functional gives this crystal a direct gap of only 0.37 eV, so the permittivity is a rough one, from a coarse k-mesh that avoids the points of high symmetry.", "Only the nearest neighbours are listed, so longer bonds may be left out.", "A shallow level's depth isn't the hybrid's own, since the model takes its mass and permittivity from the study in r²SCAN.", "The remaining notes are on the crystal's structure and ground state.", "r²SCAN+rVV10 puts Cu's and Ag's filled d levels too high, so such a compound's gap is typically 0.6 to 1.1 eV too narrow, and can close."], "values": {"host_band_gap_eV": 0.47, "stable_charges": [0, -1], "transition_levels": [{"charges": "0/-1", "above_valence_band_eV": 0.07, "below_conduction_band_eV": 0.4, "kind": "shallow acceptor"}]}, "structure": {"cell": {"a": 13.727, "b": 7.895, "c": 7.571}, "sites": [["Ag", "4a", 0, 0.1789, 0], ["In", "8b", 0.154, 0.3202, 0.4859], ["Sb", "4a", 0, 0.1376, 0.3532], ["Te", "8b", 0.168, 0.3369, 0.8666]], "relaxed_in": "r²SCAN+rVV10", "starting_structure": "a calculated one from the Alexandria database"}, "ground_state": {"method": "r²SCAN+rVV10", "program": "our DFT code", "energy_above_hull_meV_per_atom": 85, "magnetic_order": "none"}, "notes_on_the_results": {"notes": ["VASP then ran HSE06 on three of the defect's structures and on the perfect cell, with the atoms held. Those are the states that were stable in r²SCAN or might become so, and the hybrid hasn't tested any other charge. The valence-band top is the perfect cell's highest level, moved by r²SCAN's step from its k-point to the true top, and the gap of 0.5 eV is HSE06's by our DFT code. These values leave out spin–orbit coupling, which narrows the ground state's gap by 0.08 eV.", "As the Fermi level rises through the gap, the defect's charge goes from 0 to −1. (0/−1) is shallow: no deeper state of its hole was found, and a hydrogen-like model with a calculated band mass of 1 free-electron masses binds it by roughly 0.068 eV. No positive state was found to be stable in the gap (though the crossing (+1/−1) lies only 0.16 eV inside the valence band).", "Counting from the valence-band top, the study from r²SCAN+rVV10's energies, in the same gap, has (0/−1) shallow, about 0.068 eV from the valence-band top by a hydrogen-like model.", "At a charge of −1, it has 1 Ag at 2.73 Å and 3 In at 2.77 to 2.81 Å, where Te had 1 Ag at 2.81 Å and 3 In at 2.86 to 2.89 Å."], "on_the_method": {"known_error": "This sort of defect wasn't checked systematically, but donors' levels deeper than 0.1 eV were 0.3 eV from measured ones on average, and anion vacancies' 0.5 eV."}}, "run_times": {"this_property": ["Our DFT code, r²SCAN single point, 2 runs (12 atoms): 17 s (3×3×3 k-mesh) and 32 s (96 k-points) on 4 vCPUs (AMD EPYC).", "Our DFT code, r²SCAN single point with band energies (12 atoms, 72 k-points, bands at 76 k-points): 24 s on 16 vCPUs (AMD EPYC).", "Our DFT code, r²SCAN single point with band energies, 5 runs (12 atoms, 72 k-points): from 34 s (bands at 7 k-points) to 37 s (bands at 10 k-points) on 4 vCPUs (AMD EPYC), summing to 2.9 min.", "Our DFT code, HSE06 single point with band energies, 2 runs (12 atoms, 36 k-points): 3.8 min (bands at 4 k-points) and 5.8 min (bands at 3 k-points) on 16 vCPUs (Intel Xeon).", "Our DFT code, HSE06 single point (12 atoms, 36 k-points): 4.2 min on 16 vCPUs (Intel Xeon).", "Our DFT code, r²SCAN single point with band energies (12 atoms, 60 k-points, bands at 4 k-points): 22 s on 4 vCPUs (Intel Xeon).", "Our DFT code, r²SCAN DFPT permittivity and Born charges with their ground state (12 atoms, 3×3×3 k-mesh): 3.1 min on 16 vCPUs (AMD EPYC).", "Our DFT code, r²SCAN DFPT Γ-point phonons with their ground state (12 atoms, 3×3×3 k-mesh): 54 min on 16 vCPUs (Intel Xeon).", "pydefect, finite-size charge corrections, 10 runs: 2 to 3 s each on 4 vCPUs, summing to 25 s.", "Its runs, timed or not, include those on the perfect crystal, and the semilocal search for the defect's structures."]}}